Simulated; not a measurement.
{"formula": "BiMn7O12", "space_group": "Cm", "property": "surface energy and work function", "of": {"face": "(1 1 0)", "terminations": ["2 O, with O at 0.20 Å beneath it as cut", "2 O, with Mn4O at 0.99 Å beneath it as cut"]}, "method": {"name": "r²SCAN on a slab", "program": "dft", "known_error": "In our r²SCAN tests on four faces of Fe and Ni, work functions were 0.25 to 1.0 eV too low, and Fe's mean surface energy matched measurement; other magnets' are untested."}, "notes": ["The slab was started in the crystal's magnetic order, and no other was tried at the face.", "The surface stress is rough: in our test on one face of a metal, it went from 0.8 to 1.9 N/m with the mesh and the thickness.", "The moments are sizes, for each element's outermost atoms, however deep those lie. Each is within a sphere whose radius is about 0.4 of its atom's shortest bond, so a change in that bond at the face changes the value by that alone.", "The slab's two sides differ, so its energy and stress are their means, and any pair of numbers is in the order of the terminations.", "The slab's atoms weren't shaken in DFT, so any distortion that orders the orbitals at the face may have been missed. In our tests with a U on six faces whose ions have a choice of orbitals, shaking lowered two surface energies, by 12 and 23%.", "The slab is bare and stoichiometric. A learned potential (PET-OMat) chose its cut and starting positions, from which r²SCAN relaxed it, with its middle held. A reconstruction may have been missed, and no other thickness was tried.", "The values leave out spin–orbit coupling.", "The remaining notes are on the crystal's structure and ground state.", "Without a U, r²SCAN can turn an insulating oxide or halide with moments into a metal.", "r²SCAN can give a metal moments that are too large, or that the real one lacks, and can choose the wrong order.", "r²SCAN's large moments on Mn made several metals' volumes over 5% too large in our tests."], "caution": "Some of these results are doubtful; see the notes after them.", "structure": {"cell": {"a": 10.558, "b": 7.449, "c": 7.464, "beta": 135.14}, "sites": [["Bi", "2a", 0.0087, 0, 0.007], ["Mn", "2a", 0.0318, 0, 0.5038], ["Mn", "2a", 0.5289, 0, 0.0038], ["Mn", "2a", 0.5355, 0, 0.5147], ["Mn", "4b", 0.2793, 0.2434, 0.0079], ["Mn", "4b", 0.285, 0.2506, 0.5063], ["O", "2a", 0.2112, 0, 0.8673], ["O", "2a", 0.2063, 0, 0.4865], ["O", "2a", 0.8547, 0, 0.5143], ["O", "2a", 0.8575, 0, 0.1345], ["O", "4b", 0.033, 0.3073, 0.1828], ["O", "4b", 0.0318, 0.3121, 0.8294], ["O", "4b", 0.2292, 0.326, 0.7039], ["O", "4b", 0.3496, 0.1782, 0.3245]], "relaxed_in": "r²SCAN", "starting_structure": "a calculated one from the Materials Project", "slab": {"atoms": 40, "thickness_A": 10.5, "surface_cell": {"a": 6.45, "b": 6.46, "gamma": 109.4}}}, "values": {"mean_surface_energy_J_per_m2": 1.0, "work_function_eV": [5.0, 5.27], "mean_tensile_surface_stress_averaged_over_directions_N_per_m": 2.9, "outer_atoms_move_out_from_slab_middle_A": [{"O": -0.12}, {"O": -0.2}], "moment_within_spheres_of_topmost_atoms_μB": [{"Mn": 3.22}, {"Mn": {"least": 3.14, "greatest": 3.81}}], "their_moment_within_spheres_in_the_crystal_μB": [{"Mn": 3.38}, {"Mn": 3.38}]}, "ground_state": {"method": "r²SCAN", "program": "dft", "energy_above_hull_meV_per_atom": 30, "magnetic_order": "ferromagnetic", "kind_of_order_is_decided_in_this_method": false}, "notes_on_the_results": {"notes": ["The cut breaks 12.7 Mn–O (1.92 to 2.02 Å) and 2.5 Bi–O (2.56 Å) bonds per nm², besides 5.1 Bi–O (2.77 to 2.87 Å) and 5.1 Mn–O (2.73 to 2.80 Å) contacts, for the two new faces together.", "In r²SCAN+U (U = 1.7 eV on Mn) the crystal is a metal. Here it's relaxed and cut without the U, which our slabs keep only for closed shells, or for magnets with a clear gap. The slab's d or f electrons may still have settled in other orbitals than the crystal's, which isn't checked directly.", "Another cut of this face gives 1.04 J/m², as the mean of its two sides.", "The remaining notes are on the crystal's structure and ground state.", "The magnetic order is undecided, since the lowest states are too close to rank with confidence."]}, "run_times": {"this_property": ["The learned potential PET-OMat, first guess at the structure, which DFT may not use (20 atoms): 14 s on 4 vCPUs (AMD EPYC).", "The learned potential PET-OMat, screening and relaxations of candidate slabs, 3 runs (at most 96 atoms): from 3.2 min (1 face) to 7.3 min (12 faces) on 16 vCPUs (AMD EPYC), summing to 16 min.", "r²SCAN relaxation in a fixed cell, 5 runs (40 atoms, 36 k-points, spin-polarised, cell with vacuum, 6 steps): 79 s to 2.9 min each on 16 vCPUs (AMD EPYC), summing to 10 min.", "r²SCAN single point, 8 runs (spin-polarised): from 86 s (40 atoms, 81 k-points, cell with vacuum) to 4.8 min (20 atoms, 1,053 k-points) on 16 vCPUs, summing to 24 min.", "Together these used 13 vCPU-hours.", "These runs were for 5 cuts of its faces together."]}}